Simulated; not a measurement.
{"series": "A molecule breaks one of a surface atom's bonds (the etchant: HF; the proton's relay: a group of the surface; the surface: α-cristobalite SiO₂(101) with 4.9 NH₂ per nm²; the site: 1; the bond: to *O (a back bond); the atom's bonds to the solid: 3)", "what_changes": "the atom's end groups", "about": "These values are gathered from the members' own records, and the series may have further members that aren't given here. A pair of members is compared in the methods that have both. The methods disagree on it if two put it in opposite orders, each by more than any stated margin, and it's otherwise too close to tell if one is within that margin. Signs are counted likewise. A percentage is null where the mean size is within the margin. Agreement between methods doesn't show that they're right.", "quantities": [{"quantity": "the barrier from the lowest earlier minimum on the surface to the saddle, in eV", "methods_and_checks": ["Plane-wave PAW DFT on slabs in VASP 6.6.1, with no zero-point terms. A learned potential proposed the structures, r²SCAN+rVV10 converged them, and any other method is a single point on those. Where 17 saddles from the same search were set against experiments, mostly for small molecules on silicon and metals, r²SCAN+rVV10's energy from the gas was off by 0.38 eV on average (70% of their mean size), and too low in 16. Against seven measured activation energies of eliminations from silanes, halodisilanes and germanes in the gas, r²SCAN+rVV10 with zero-point terms was off by 0.18 eV on average (8%), and missed our mark on the changes between like reactions (0.28 eV off, or about 100% of their mean size). On those molecules ωB97M-V (7%) and CCSD(T) (5%) met our marks. The highest step of one atom's removal didn't predict the measured activation energies of eight whole etches of Si and SiO₂, and missed our mark. Three of those, all by halogens or their atoms, had a stage for which no path to a stable product was found, and the other five were off by 0.8 eV on average (about 80%). These checks, and any counts of repeated searches, are from calculations in our DFT code, another code. The quickest 26 of 28 steps that were searched afresh in both codes had the same sort of outcome, though in one a search found only a part of the path. Their r²SCAN+rVV10 barriers and other energies differed by a mean 0.018 eV (under 2%), and by at most 0.05 eV but for two reaction energies (0.13 and 0.28 eV), whose searches probably found different products. The other 2 weren't compared. RPBE has no dispersion term, so can put a state that dispersion binds, as it does a large adsorbed molecule, far too high. The methods' agreement is therefore also counted without it. A value “on a cluster” is a hybrid's on the slab, corrected to the named method on a cluster that is cut from it, and so isn't independent of that hybrid's."], "members": [{"member": "(NH₂)", "note": "Its own record lists a doubt.", "r²SCAN+rVV10": 1.37, "CCSD(T) on a cluster": 1.5, "HSE06-D3(BJ)": 1.47, "rev-vdW-DF2": 1.39, "RPBE": 1.56, "ωB97M-V on a cluster": 1.41}, {"member": "F", "note": "Its own record lists a doubt.", "r²SCAN+rVV10": 1.11, "CCSD(T) on a cluster": 1.36, "HSE06-D3(BJ)": 1.25, "rev-vdW-DF2": 1.12, "RPBE": 1.39, "ωB97M-V on a cluster": 1.26}], "agreement": {"margin": 0.03, "all methods but CCSD(T) on a cluster and RPBE and ωB97M-V on a cluster": {"on_each_member's_sign": {"agree": 2, "disagree": 0}, "on_each_pair's_order": {"agree": 1, "disagree": 0}}, "all methods": {"on_each_member's_sign": {"agree": 2, "disagree": 0}, "on_each_pair's_order": {"agree": 1, "disagree": 0}}, "HSE06-D3(BJ) against r²SCAN+rVV10": {"on_each_member's_sign": {"agree": 2, "disagree": 0}, "on_each_pair's_order": {"agree": 1, "disagree": 0}, "mean_difference": 0.12, "mean_absolute_difference_as_percent_of_the_mean_size": 9.7, "mean_absolute_difference_in_changes_between_members_as_percent_of_their_mean_size": 15.4}, "rev-vdW-DF2 against r²SCAN+rVV10": {"on_each_member's_sign": {"agree": 2, "disagree": 0}, "on_each_pair's_order": {"agree": 1, "disagree": 0}, "mean_difference": 0.015, "mean_absolute_difference_as_percent_of_the_mean_size": 1.2, "mean_absolute_difference_in_changes_between_members_as_percent_of_their_mean_size": 3.8}, "CCSD(T) on a cluster against r²SCAN+rVV10": {"on_each_member's_sign": {"agree": 2, "disagree": 0}, "on_each_pair's_order": {"agree": 1, "disagree": 0}, "mean_difference": 0.19, "mean_absolute_difference_as_percent_of_the_mean_size": 15.3, "mean_absolute_difference_in_changes_between_members_as_percent_of_their_mean_size": 46.2}, "RPBE against r²SCAN+rVV10": {"on_each_member's_sign": {"agree": 2, "disagree": 0}, "on_each_pair's_order": {"agree": 1, "disagree": 0}, "mean_difference": 0.235, "mean_absolute_difference_as_percent_of_the_mean_size": 19.0, "mean_absolute_difference_in_changes_between_members_as_percent_of_their_mean_size": 34.6}, "ωB97M-V on a cluster against r²SCAN+rVV10": {"on_each_member's_sign": {"agree": 2, "disagree": 0}, "on_each_pair's_order": {"agree": 1, "disagree": 0}, "mean_difference": 0.095, "mean_absolute_difference_as_percent_of_the_mean_size": 7.7, "mean_absolute_difference_in_changes_between_members_as_percent_of_their_mean_size": 42.3}}}, {"quantity": "the largest rise on the whole way from the reactants to the products, any desorption included, in eV", "methods_and_checks": ["Plane-wave PAW DFT on slabs in VASP 6.6.1, with no zero-point terms. A learned potential proposed the structures, r²SCAN+rVV10 converged them, and any other method is a single point on those. Where 17 saddles from the same search were set against experiments, mostly for small molecules on silicon and metals, r²SCAN+rVV10's energy from the gas was off by 0.38 eV on average (70% of their mean size), and too low in 16. Against seven measured activation energies of eliminations from silanes, halodisilanes and germanes in the gas, r²SCAN+rVV10 with zero-point terms was off by 0.18 eV on average (8%), and missed our mark on the changes between like reactions (0.28 eV off, or about 100% of their mean size). On those molecules ωB97M-V (7%) and CCSD(T) (5%) met our marks. The highest step of one atom's removal didn't predict the measured activation energies of eight whole etches of Si and SiO₂, and missed our mark. Three of those, all by halogens or their atoms, had a stage for which no path to a stable product was found, and the other five were off by 0.8 eV on average (about 80%). These checks, and any counts of repeated searches, are from calculations in our DFT code, another code. The quickest 26 of 28 steps that were searched afresh in both codes had the same sort of outcome, though in one a search found only a part of the path. Their r²SCAN+rVV10 barriers and other energies differed by a mean 0.018 eV (under 2%), and by at most 0.05 eV but for two reaction energies (0.13 and 0.28 eV), whose searches probably found different products. The other 2 weren't compared. RPBE has no dispersion term, so can put a state that dispersion binds, as it does a large adsorbed molecule, far too high. The methods' agreement is therefore also counted without it. A value “on a cluster” is a hybrid's on the slab, corrected to the named method on a cluster that is cut from it, and so isn't independent of that hybrid's."], "members": [{"member": "(NH₂)", "note": "Its own record lists a doubt.", "r²SCAN+rVV10": 1.37, "CCSD(T) on a cluster": 1.5, "HSE06-D3(BJ)": 1.47, "rev-vdW-DF2": 1.39, "RPBE": 1.56, "ωB97M-V on a cluster": 1.41}, {"member": "F", "note": "Its own record lists a doubt.", "r²SCAN+rVV10": 1.11, "CCSD(T) on a cluster": 1.36, "HSE06-D3(BJ)": 1.25, "rev-vdW-DF2": 1.12, "RPBE": 1.39, "ωB97M-V on a cluster": 1.26}], "agreement": {"margin": 0.03, "all methods but CCSD(T) on a cluster and RPBE and ωB97M-V on a cluster": {"on_each_member's_sign": {"agree": 2, "disagree": 0}, "on_each_pair's_order": {"agree": 1, "disagree": 0}}, "all methods": {"on_each_member's_sign": {"agree": 2, "disagree": 0}, "on_each_pair's_order": {"agree": 1, "disagree": 0}}, "HSE06-D3(BJ) against r²SCAN+rVV10": {"on_each_member's_sign": {"agree": 2, "disagree": 0}, "on_each_pair's_order": {"agree": 1, "disagree": 0}, "mean_difference": 0.12, "mean_absolute_difference_as_percent_of_the_mean_size": 9.7, "mean_absolute_difference_in_changes_between_members_as_percent_of_their_mean_size": 15.4}, "rev-vdW-DF2 against r²SCAN+rVV10": {"on_each_member's_sign": {"agree": 2, "disagree": 0}, "on_each_pair's_order": {"agree": 1, "disagree": 0}, "mean_difference": 0.015, "mean_absolute_difference_as_percent_of_the_mean_size": 1.2, "mean_absolute_difference_in_changes_between_members_as_percent_of_their_mean_size": 3.8}, "CCSD(T) on a cluster against r²SCAN+rVV10": {"on_each_member's_sign": {"agree": 2, "disagree": 0}, "on_each_pair's_order": {"agree": 1, "disagree": 0}, "mean_difference": 0.19, "mean_absolute_difference_as_percent_of_the_mean_size": 15.3, "mean_absolute_difference_in_changes_between_members_as_percent_of_their_mean_size": 46.2}, "RPBE against r²SCAN+rVV10": {"on_each_member's_sign": {"agree": 2, "disagree": 0}, "on_each_pair's_order": {"agree": 1, "disagree": 0}, "mean_difference": 0.235, "mean_absolute_difference_as_percent_of_the_mean_size": 19.0, "mean_absolute_difference_in_changes_between_members_as_percent_of_their_mean_size": 34.6}, "ωB97M-V on a cluster against r²SCAN+rVV10": {"on_each_member's_sign": {"agree": 2, "disagree": 0}, "on_each_pair's_order": {"agree": 1, "disagree": 0}, "mean_difference": 0.095, "mean_absolute_difference_as_percent_of_the_mean_size": 7.7, "mean_absolute_difference_in_changes_between_members_as_percent_of_their_mean_size": 42.3}}}, {"quantity": "the saddle's energy from the gas, in eV", "methods_and_checks": ["Plane-wave PAW DFT on slabs in VASP 6.6.1, with no zero-point terms. A learned potential proposed the structures, r²SCAN+rVV10 converged them, and any other method is a single point on those. Where 17 saddles from the same search were set against experiments, mostly for small molecules on silicon and metals, r²SCAN+rVV10's energy from the gas was off by 0.38 eV on average (70% of their mean size), and too low in 16. Against seven measured activation energies of eliminations from silanes, halodisilanes and germanes in the gas, r²SCAN+rVV10 with zero-point terms was off by 0.18 eV on average (8%), and missed our mark on the changes between like reactions (0.28 eV off, or about 100% of their mean size). On those molecules ωB97M-V (7%) and CCSD(T) (5%) met our marks. The highest step of one atom's removal didn't predict the measured activation energies of eight whole etches of Si and SiO₂, and missed our mark. Three of those, all by halogens or their atoms, had a stage for which no path to a stable product was found, and the other five were off by 0.8 eV on average (about 80%). These checks, and any counts of repeated searches, are from calculations in our DFT code, another code. The quickest 26 of 28 steps that were searched afresh in both codes had the same sort of outcome, though in one a search found only a part of the path. Their r²SCAN+rVV10 barriers and other energies differed by a mean 0.018 eV (under 2%), and by at most 0.05 eV but for two reaction energies (0.13 and 0.28 eV), whose searches probably found different products. The other 2 weren't compared. RPBE has no dispersion term, so can put a state that dispersion binds, as it does a large adsorbed molecule, far too high. The methods' agreement is therefore also counted without it. A value “on a cluster” is a hybrid's on the slab, corrected to the named method on a cluster that is cut from it, and so isn't independent of that hybrid's."], "members": [{"member": "(NH₂)", "note": "Its own record lists a doubt.", "r²SCAN+rVV10": 0.62, "CCSD(T) on a cluster": 0.82, "HSE06-D3(BJ)": 0.78, "rev-vdW-DF2": 0.72, "RPBE": 1.13, "ωB97M-V on a cluster": 0.71}, {"member": "F", "note": "Its own record lists a doubt.", "r²SCAN+rVV10": 0.43, "CCSD(T) on a cluster": 0.76, "HSE06-D3(BJ)": 0.62, "rev-vdW-DF2": 0.48, "RPBE": 0.96, "ωB97M-V on a cluster": 0.63}], "agreement": {"margin": 0.03, "all methods but CCSD(T) on a cluster and RPBE and ωB97M-V on a cluster": {"on_each_member's_sign": {"agree": 2, "disagree": 0}, "on_each_pair's_order": {"agree": 1, "disagree": 0}}, "all methods": {"on_each_member's_sign": {"agree": 2, "disagree": 0}, "on_each_pair's_order": {"agree": 1, "disagree": 0}}, "HSE06-D3(BJ) against r²SCAN+rVV10": {"on_each_member's_sign": {"agree": 2, "disagree": 0}, "on_each_pair's_order": {"agree": 1, "disagree": 0}, "mean_difference": 0.175, "mean_absolute_difference_as_percent_of_the_mean_size": 33.3, "mean_absolute_difference_in_changes_between_members_as_percent_of_their_mean_size": 15.8}, "rev-vdW-DF2 against r²SCAN+rVV10": {"on_each_member's_sign": {"agree": 2, "disagree": 0}, "on_each_pair's_order": {"agree": 1, "disagree": 0}, "mean_difference": 0.075, "mean_absolute_difference_as_percent_of_the_mean_size": 14.3, "mean_absolute_difference_in_changes_between_members_as_percent_of_their_mean_size": 26.3}, "CCSD(T) on a cluster against r²SCAN+rVV10": {"on_each_member's_sign": {"agree": 2, "disagree": 0}, "on_each_pair's_order": {"agree": 1, "disagree": 0}, "mean_difference": 0.265, "mean_absolute_difference_as_percent_of_the_mean_size": 50.5, "mean_absolute_difference_in_changes_between_members_as_percent_of_their_mean_size": 68.4}, "RPBE against r²SCAN+rVV10": {"on_each_member's_sign": {"agree": 2, "disagree": 0}, "on_each_pair's_order": {"agree": 1, "disagree": 0}, "mean_difference": 0.52, "mean_absolute_difference_as_percent_of_the_mean_size": 99.0, "mean_absolute_difference_in_changes_between_members_as_percent_of_their_mean_size": 10.5}, "ωB97M-V on a cluster against r²SCAN+rVV10": {"on_each_member's_sign": {"agree": 2, "disagree": 0}, "on_each_pair's_order": {"agree": 1, "disagree": 0}, "mean_difference": 0.145, "mean_absolute_difference_as_percent_of_the_mean_size": 27.6, "mean_absolute_difference_in_changes_between_members_as_percent_of_their_mean_size": 57.9}}}, {"quantity": "the adsorption energy, in eV", "methods_and_checks": ["Plane-wave PAW DFT on slabs in VASP 6.6.1, with no zero-point terms. A learned potential proposed the structures, r²SCAN+rVV10 converged them, and any other method is a single point on those. Where 17 saddles from the same search were set against experiments, mostly for small molecules on silicon and metals, r²SCAN+rVV10's energy from the gas was off by 0.38 eV on average (70% of their mean size), and too low in 16. Against seven measured activation energies of eliminations from silanes, halodisilanes and germanes in the gas, r²SCAN+rVV10 with zero-point terms was off by 0.18 eV on average (8%), and missed our mark on the changes between like reactions (0.28 eV off, or about 100% of their mean size). On those molecules ωB97M-V (7%) and CCSD(T) (5%) met our marks. The highest step of one atom's removal didn't predict the measured activation energies of eight whole etches of Si and SiO₂, and missed our mark. Three of those, all by halogens or their atoms, had a stage for which no path to a stable product was found, and the other five were off by 0.8 eV on average (about 80%). These checks, and any counts of repeated searches, are from calculations in our DFT code, another code. The quickest 26 of 28 steps that were searched afresh in both codes had the same sort of outcome, though in one a search found only a part of the path. Their r²SCAN+rVV10 barriers and other energies differed by a mean 0.018 eV (under 2%), and by at most 0.05 eV but for two reaction energies (0.13 and 0.28 eV), whose searches probably found different products. The other 2 weren't compared. RPBE has no dispersion term, so can put a state that dispersion binds, as it does a large adsorbed molecule, far too high. The methods' agreement is therefore also counted without it. A value “on a cluster” is a hybrid's on the slab, corrected to the named method on a cluster that is cut from it, and so isn't independent of that hybrid's."], "members": [{"member": "(NH₂)", "note": "Its own record lists a doubt.", "r²SCAN+rVV10": -0.75, "CCSD(T) on a cluster": -0.68, "HSE06-D3(BJ)": -0.69, "rev-vdW-DF2": -0.67, "RPBE": -0.43, "ωB97M-V on a cluster": -0.7}, {"member": "F", "note": "Its own record lists a doubt.", "r²SCAN+rVV10": -0.68, "CCSD(T) on a cluster": -0.61, "HSE06-D3(BJ)": -0.63, "rev-vdW-DF2": -0.64, "RPBE": -0.43, "ωB97M-V on a cluster": -0.63}], "agreement": {"margin": 0.03, "all methods but CCSD(T) on a cluster and RPBE and ωB97M-V on a cluster": {"on_each_member's_sign": {"agree": 2, "disagree": 0}, "on_each_pair's_order": {"agree": 0, "disagree": 0, "too_close_to_tell": 1}}, "all methods": {"on_each_member's_sign": {"agree": 2, "disagree": 0}, "on_each_pair's_order": {"agree": 0, "disagree": 0, "too_close_to_tell": 1}}, "HSE06-D3(BJ) against r²SCAN+rVV10": {"on_each_member's_sign": {"agree": 2, "disagree": 0}, "on_each_pair's_order": {"agree": 1, "disagree": 0}, "mean_difference": 0.055, "mean_absolute_difference_as_percent_of_the_mean_size": 7.7, "mean_absolute_difference_in_changes_between_members_as_percent_of_their_mean_size": 14.3}, "rev-vdW-DF2 against r²SCAN+rVV10": {"on_each_member's_sign": {"agree": 2, "disagree": 0}, "on_each_pair's_order": {"agree": 0, "disagree": 0, "too_close_to_tell": 1}, "mean_difference": 0.06, "mean_absolute_difference_as_percent_of_the_mean_size": 8.4, "mean_absolute_difference_in_changes_between_members_as_percent_of_their_mean_size": 57.1}, "CCSD(T) on a cluster against r²SCAN+rVV10": {"on_each_member's_sign": {"agree": 2, "disagree": 0}, "on_each_pair's_order": {"agree": 1, "disagree": 0}, "mean_difference": 0.07, "mean_absolute_difference_as_percent_of_the_mean_size": 9.8, "mean_absolute_difference_in_changes_between_members_as_percent_of_their_mean_size": 0.0}, "RPBE against r²SCAN+rVV10": {"on_each_member's_sign": {"agree": 2, "disagree": 0}, "on_each_pair's_order": {"agree": 0, "disagree": 0, "too_close_to_tell": 1}, "mean_difference": 0.285, "mean_absolute_difference_as_percent_of_the_mean_size": 39.9, "mean_absolute_difference_in_changes_between_members_as_percent_of_their_mean_size": 100.0}, "ωB97M-V on a cluster against r²SCAN+rVV10": {"on_each_member's_sign": {"agree": 2, "disagree": 0}, "on_each_pair's_order": {"agree": 1, "disagree": 0}, "mean_difference": 0.05, "mean_absolute_difference_as_percent_of_the_mean_size": 7.0, "mean_absolute_difference_in_changes_between_members_as_percent_of_their_mean_size": 0.0}}}, {"quantity": "the reaction energy, in eV", "methods_and_checks": ["Plane-wave PAW DFT on slabs in VASP 6.6.1, with no zero-point terms. A learned potential proposed the structures, r²SCAN+rVV10 converged them, and any other method is a single point on those. Where 17 saddles from the same search were set against experiments, mostly for small molecules on silicon and metals, r²SCAN+rVV10's energy from the gas was off by 0.38 eV on average (70% of their mean size), and too low in 16. Against seven measured activation energies of eliminations from silanes, halodisilanes and germanes in the gas, r²SCAN+rVV10 with zero-point terms was off by 0.18 eV on average (8%), and missed our mark on the changes between like reactions (0.28 eV off, or about 100% of their mean size). On those molecules ωB97M-V (7%) and CCSD(T) (5%) met our marks. The highest step of one atom's removal didn't predict the measured activation energies of eight whole etches of Si and SiO₂, and missed our mark. Three of those, all by halogens or their atoms, had a stage for which no path to a stable product was found, and the other five were off by 0.8 eV on average (about 80%). These checks, and any counts of repeated searches, are from calculations in our DFT code, another code. The quickest 26 of 28 steps that were searched afresh in both codes had the same sort of outcome, though in one a search found only a part of the path. Their r²SCAN+rVV10 barriers and other energies differed by a mean 0.018 eV (under 2%), and by at most 0.05 eV but for two reaction energies (0.13 and 0.28 eV), whose searches probably found different products. The other 2 weren't compared. RPBE has no dispersion term, so can put a state that dispersion binds, as it does a large adsorbed molecule, far too high. The methods' agreement is therefore also counted without it. A value “on a cluster” is a hybrid's on the slab, corrected to the named method on a cluster that is cut from it, and so isn't independent of that hybrid's."], "members": [{"member": "(NH₂)", "note": "Its own record lists a doubt. It's to the lowest product found. The path's own is -0.32 eV in r²SCAN+rVV10.", "r²SCAN+rVV10": -0.58, "HSE06-D3(BJ)": -0.42, "rev-vdW-DF2": -0.47, "RPBE": -0.14}, {"member": "F", "note": "Its own record lists a doubt. It's to the lowest product found. The path's own is -0.39 eV in r²SCAN+rVV10.", "r²SCAN+rVV10": -0.51, "HSE06-D3(BJ)": -0.37, "rev-vdW-DF2": -0.42, "RPBE": -0.11}], "agreement": {"margin": 0.03, "all methods but RPBE": {"on_each_member's_sign": {"agree": 2, "disagree": 0}, "on_each_pair's_order": {"agree": 1, "disagree": 0}}, "all methods": {"on_each_member's_sign": {"agree": 2, "disagree": 0}, "on_each_pair's_order": {"agree": 0, "disagree": 0, "too_close_to_tell": 1}}, "HSE06-D3(BJ) against r²SCAN+rVV10": {"on_each_member's_sign": {"agree": 2, "disagree": 0}, "on_each_pair's_order": {"agree": 1, "disagree": 0}, "mean_difference": 0.15, "mean_absolute_difference_as_percent_of_the_mean_size": 27.5, "mean_absolute_difference_in_changes_between_members_as_percent_of_their_mean_size": 28.6}, "rev-vdW-DF2 against r²SCAN+rVV10": {"on_each_member's_sign": {"agree": 2, "disagree": 0}, "on_each_pair's_order": {"agree": 1, "disagree": 0}, "mean_difference": 0.1, "mean_absolute_difference_as_percent_of_the_mean_size": 18.3, "mean_absolute_difference_in_changes_between_members_as_percent_of_their_mean_size": 28.6}, "RPBE against r²SCAN+rVV10": {"on_each_member's_sign": {"agree": 2, "disagree": 0}, "on_each_pair's_order": {"agree": 0, "disagree": 0, "too_close_to_tell": 1}, "mean_difference": 0.42, "mean_absolute_difference_as_percent_of_the_mean_size": 77.1, "mean_absolute_difference_in_changes_between_members_as_percent_of_their_mean_size": 57.1}}}]}